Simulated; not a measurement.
{"formula": "La2CuInS5", "space_group": "Cmc2_1", "property": "lattice thermal conductivity", "of": {"temperature_K": 600}, "method": {"name": "the phonons' Boltzmann equation with three-phonon, four-phonon and isotope scattering, and wave-like tunnelling between branches, on forces from r²SCAN", "program": "The DFT code, phono3py 4.13 and FourPhonon 1.3, with our own scripts for the force constants", "known_error": "In our tests near 300 K, some in PBEsol, crystals that were too anharmonic for this method or had imaginary modes came out at 0.3 to 4 times the measured value."}, "notes": ["The crystal is taken as perfectly ordered, and any mixing of its elements on one kind of site, as in a solid solution, would usually lower the conductivity, and greatly if their masses differ widely.", "An element's sites are numbered in the order in which the structure lists them.", "Wavevectors q are in the reciprocal axes of the conventional cell.", "The remaining notes are on the crystal's structure and ground state.", "r²SCAN puts Cu's and Ag's filled d levels too high, so such a compound's gap is typically 0.6 to 1.1 eV too narrow, and can close."], "caution": "Some of these results are doubtful; see the notes after them.", "structure": {"cell": {"a": 3.96, "b": 16.646, "c": 11.745}, "sites": [["La", "4a", 0, 0.1114, 0], ["La", "4a", 0, 0.1233, 0.3857], ["Cu", "4a", 0, 0.4991, 0.7077], ["In", "4a", 0, 0.1922, 0.6852], ["S", "4a", 0, 0.0423, 0.6334], ["S", "4a", 0, 0.2901, 0.0308], ["S", "4a", 0, 0.3019, 0.3372], ["S", "4a", 0, 0.3532, 0.6877], ["S", "4a", 0, 0.4984, 0.4019]], "relaxed_in": "r²SCAN", "starting_structure": "a calculated one from the Alexandria database"}, "values": {"conductivity_W_per_m_K": null}, "ground_state": {"method": "r²SCAN", "program": "dft", "energy_above_hull_meV_per_atom": 40, "magnetic_order": "none"}, "notes_on_the_results": {"notes": ["The conductivity isn't settled, since at 600 K the calculated widths of its phonons are on average 8.9% of their frequencies, and we trust this perturbation theory only up to 8%. The fitted force constants give no imaginary phonon.", "The solution itself came to 1.12 W/(m K), as a mean over directions. That and the figures below may be far off, and count as no values. In our tests, crystals that were too anharmonic mostly came out at 0.4 to 0.9 times their measured conductivities, but CuI at 4 times. The force constants were fitted to the forces in 78 randomly displaced supercells, with Born charges found by perturbation theory with r²SCAN.", "By direction, the solution came to 1.33 W/(m K) along a, 1.02 along b and 1.01 along c.", "The heat capacity is 1.89 MJ/(m³ K). In displacements as large as classical thermal motion's, the cubic forces are 28% of the harmonic ones. The strongest bonds set that figure, which says little of a loosely held atom. Over all the modes, most of which carry little heat, the phonons' widths are on average 8.9% of their frequencies. Four-phonon collisions make 14% of the scattering of those that carry the heat.", "Half of the heat is carried by phonons below 42 cm⁻¹, and nine tenths below 114, in a spectrum that reaches 334. Half is carried by free paths of over 14 nm, in modes that hold 0.43% of the heat capacity. Half is carried by phonons that are faster than 2.3 km/s, and half by those that live longer than 5.1 ps. These medians follow whichever modes still carry the heat, so more scattering can raise them.", "By frequency, in steps of 20 cm⁻¹ from zero, the shares of the heat are 11, 37, 26, 10, 4, 3, 3 and 2%, with 4% above 160. By branch, counted from the lowest at each wavevector, the first 6 carry 21, 25, 24, 4, 4 and 1%, and the other 48 together 21%.", "These are the 8 modes with the largest shares of the heat on this mesh of 390 wavevectors, each with its number of equivalent wavevectors, its frequency, speed and lifetime, and their joint share: branch 3 at q = (0, 0, 1/5), ×2, 27 cm⁻¹, 4.6 km/s, 23 ps, 5.5%; branch 3 at q = (1/13, 0, 0), ×2, 34 cm⁻¹, 5.1 km/s, 10 ps, 3.5%; branch 3 at q = (0, 1/3, 1/5), ×4, 42 cm⁻¹, 4.6 km/s, 7.6 ps, 3.5%; branch 2 at q = (1/13, 0, 1/5), ×4, 23 cm⁻¹, 2.6 km/s, 23 ps, 3.4%; branch 3 at q = (0, 1/3, 0), ×2, 35 cm⁻¹, 5.2 km/s, 8.3 ps, 3.0%; branch 2 at q = (1/13, 0, 0), ×2, 17 cm⁻¹, 2.7 km/s, 31 ps, 2.9%; branch 3 at q = (1/13, 1/3, 0), ×4, 47 cm⁻¹, 4.8 km/s, 5.3 ps, 2.7%; branch 1 at q = (1/13, 1/3, 1/5), ×8, 28 cm⁻¹, 2.5 km/s, 11 ps, 2.6%. The modes nearest Γ also stand for the longer waves that the mesh misses, so their shares, and those of the lowest frequencies, depend on the mesh.", "It would be 13% higher without four-phonon scattering, the same with one isotope of each element, and the same by relaxation times, which treat every collision as resisting the flow. Tunnelling between modes gives 29% of it, or 0.32 W/(m K), which is left out of the shares of the heat above. Our own correction for the longest sound waves, which phono3py's mesh samples poorly, gives 12% of the conductivity. In grains of 100 nm, whose walls scatter every phonon, it is 0.95 W/(m K), or 85% as much. That includes 0.32 W/(m K) of tunnelling, which was calculated again with the walls' scattering added to the modes' widths. Of the heat in those grains, tunnelling aside, half is carried below 45 cm⁻¹ and nine tenths below 132, and the lowest three branches carry 63%. With tunnelling, the conductivity within such a grain is 1.16 W/(m K) along a, 0.88 along b and 0.82 along c. Tunnelling isn't calculated again for the mean values without four-phonon scattering and with one isotope of each element, but is held at 0.32 W/(m K).", "By the fitted force constants, the lowest optical mode at Γ is 56 cm⁻¹, moving the atoms mostly along a, with 50% of its kinetic energy on La (30% on La1 and 20% on La2), 28% on Cu and 18% on S; and the lowest mode of the waves that double the cell, at q = (0, 0, 1/2), is 33 cm⁻¹, moving the atoms mostly along b, with 47% of its kinetic energy on La (23% on La1 and 23% on La2), 23% on S, 19% on In and 11% on Cu. Under 40 cm⁻¹ the fit can be off by tens of cm⁻¹, and can hide a weak instability. A mode can be low because its atoms are heavy, so these shares needn't show which atom is held most loosely.", "At 600 K its phonons are strongly damped. Heat then also shifts their frequencies, which is left out, and can change the value by a third or more.", "A separate calculation of its harmonic spectrum, by frozen waves, found no imaginary mode at its own wavevectors.", "The remaining notes are on the crystal's structure and ground state.", "The crystal lies 40 meV per atom above another structure of this formula, one from the Materials Project in space group Pnma."]}, "run_times": {"this_property": ["Drawing of randomly displaced supercells: 2 s on 4 vCPUs (AMD EPYC).", "r²SCAN single point, 82 runs: from 12 s (54 atoms, 12 k-points) to 2.8 min (90 atoms, 18 k-points) on 16 vCPUs, summing to 61 min.", "r²SCAN DFPT permittivity and Born charges with their ground state (18 atoms, 120 k-points, further k-points of its own for the field's response): 1.8 min on 16 vCPUs (AMD EPYC).", "phono3py and FourPhonon, phonon Boltzmann transport with three-phonon scattering and randomly sampled four-phonon processes, after a fit of force constants to given forces (18 atoms, 390 three-phonon q-points): 4.3 min on 16 vCPUs (Intel Xeon).", "Together these used 18 vCPU-hours."]}}